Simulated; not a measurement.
{"formula": "Nb2SnC", "space_group": "P6_3/mmc", "property": "plasma frequency and Fermi velocity", "method": {"name": "r²SCAN", "program": "The DFT code and BoltzTraP2 26.3.1", "known_error": "In our tests on 28 metals, its plasma frequencies missed the measured ones by 13% in the median and were mostly too high, most of all in the magnets Fe and FeSn, at 1.7 and 2.6 times the measured."}, "notes": ["BoltzTraP2 interpolated the bands from 320 irreducible k-points. The sums over the Fermi surface are at 300 K, without spin–orbit coupling. The plasma frequency is Drude's, unscreened. All electrons are taken to have one mean free path λ, which isn't calculated. Correlations that make electrons heavier are left out."], "structure": {"cell": {"a": 3.269, "c": 13.765}, "sites": [["Nb", "4f", "1/3", "2/3", 0.5823], ["Sn", "2c", "1/3", "2/3", 0.25], ["C", "2a", 0, 0, 0]], "relaxed_in": "r²SCAN", "starting_structure": "a calculated one from the Materials Project"}, "values": {"plasma_frequency_eV": 5.42, "rms_fermi_velocity_1e5_m_per_s": 6.66, "resistivity_times_mean_free_path_1e-16_ohm_m2": 11.8, "lowest_plasma_frequency_eV": 3.82, "highest_plasma_frequency_eV": 6.06, "resistivity_times_mean_free_path_along_best_axis_1e-16_ohm_m2": 9.71, "resistivity_times_mean_free_path_along_worst_axis_1e-16_ohm_m2": 20.8}, "ground_state": {"method": "r²SCAN", "program": "dft", "energy_above_hull_meV_per_atom": 0, "magnetic_order": "none"}, "notes_on_the_results": {"notes": ["The plasma frequency is 6.06 eV in the ab plane and 3.82 along c, with a root mean square of 5.42.", "The resistivity times λ is 9.71 × 10⁻¹⁶ Ω m² in the ab plane and 20.8 along c, with a harmonic mean of 11.8."]}, "run_times": {"this_property": ["r²SCAN single point with band energies, 2 runs (8 atoms, 432 k-points): 6 s (bands at 72 k-points) and 12 s (bands at 132 k-points) on 4 vCPUs (AMD EPYC).", "r²SCAN single point with band energies, 3 runs (8 atoms, 432 k-points, bands at 320 k-points): 5 to 12 s each on 16 vCPUs (AMD EPYC), summing to 22 s.", "BoltzTraP2, band interpolation and Boltzmann transport, 3 runs (8 atoms, 5 bands): from 10 s (132 irreducible k-points) to 13 s (320 irreducible k-points) on 4 vCPUs (Intel Xeon), summing to 35 s.", "Together these used 9.4 vCPU-minutes."]}}